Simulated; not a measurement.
{"material": "amorphous Co₈₉Ta₁₁", "nominal_atomic_percent": {"Co": 89.0, "Ta": 11.0}, "how_its_cells_were_made": "The learned potential PET-OMat-S 1.0 cooled 4 melts of about 100 atoms (starting temperature 1900 to 2000 K) at 44 to 140 K/ps, with its pressure corrected to DFT's, to 45% of their starting temperature, and then to 300 K in a few ps. VASP, in r²SCAN at one k-point, with collinear spin from a ferromagnetic start, then relaxed each glass's atoms and volume at 0 K. So fast a quench leaves more disorder than a real glass has, and the composition may really crystallise or unmix.", "cell": "Number 2 of 3. One cell's values scatter about the glass's.", "atoms_in_the_cell": {"Co": 89, "Ta": 11}, "structure": {"method": "A learned potential's quench, relaxed in r²SCAN by VASP.", "cubic_cell_side_angstrom": 10.52, "positions_angstrom": {"Co": [[2.17, 4.72, 7.9], [7.72, 1.0, 9.04], [0.98, 3.2, 3.24], [5.03, 8.2, 9.44], [1.9, 5.25, 1.67], [1.79, 5.83, 3.98], [3.85, 1.97, 10.18], [4.3, 0.96, 6.18], [4.27, 3.09, 5.3], [9.58, 10.38, 10.24], [8.66, 6.98, 7.3], [7.5, 9.33, 4.52], [0.16, 5.9, 6.49], [4.6, 1.4, 3.66], [4.35, 5.03, 6.79], [3.31, 7.79, 4.39], [0.01, 3.71, 7.39], [9.08, 9.07, 6.28], [4.18, 5.57, 4.57], [1.54, 1.61, 6.97], [6.37, 1.74, 5.17], [8.51, 4.73, 6.57], [6.78, 8.09, 6.25], [8.35, 2.0, 0.74], [7.59, 3.46, 8.7], [1.15, 8.79, 10.18], [6.25, 2.25, 10.44], [0.3, 6.6, 0.43], [10.17, 6.54, 2.89], [8.24, 2.26, 6.82], [5.82, 3.97, 3.83], [6.26, 9.97, 2.79], [3.21, 3.73, 3.27], [6.49, 5.78, 5.48], [2.9, 7.13, 0.11], [7.39, 3.83, 2.0], [5.07, 9.56, 7.47], [2.44, 6.68, 6.46], [4.0, 9.34, 2.76], [9.14, 2.46, 3.07], [6.81, 1.75, 2.77], [4.59, 7.49, 6.43], [0.93, 10.28, 8.34], [3.17, 4.67, 10.11], [1.96, 9.82, 3.84], [6.97, 4.76, 10.5], [3.34, 9.69, 0.22], [0.4, 10.42, 5.69], [6.23, 3.69, 6.61], [0.64, 10.0, 1.6], [7.64, 7.99, 2.47], [7.98, 5.49, 3.56], [5.75, 1.7, 7.95], [0.27, 0.92, 3.55], [0.76, 4.51, 9.8], [9.45, 8.36, 1.03], [1.59, 0.75, 10.29], [10.31, 2.37, 5.41], [1.94, 2.64, 8.97], [0.05, 1.69, 1.32], [6.21, 6.0, 2.11], [5.4, 0.05, 9.66], [3.29, 0.49, 8.41], [7.2, 7.39, 10.43], [3.91, 6.46, 2.34], [5.06, 6.11, 0.09], [5.09, 9.65, 4.95], [3.73, 2.86, 7.57], [0.87, 7.8, 5.0], [0.56, 8.25, 7.29], [5.37, 8.32, 1.23], [8.64, 0.79, 4.84], [7.23, 9.92, 0.54], [5.7, 7.58, 3.86], [1.31, 6.66, 8.8], [8.5, 6.09, 1.25], [7.94, 3.43, 4.69], [2.88, 8.52, 8.51], [10.09, 4.71, 4.46], [8.66, 0.14, 2.24], [3.8, 6.36, 8.54], [9.43, 0.43, 7.51], [8.82, 7.04, 4.97], [5.03, 0.69, 1.34], [7.05, 0.08, 6.61], [2.33, 1.54, 4.75], [5.15, 4.0, 9.05], [9.67, 8.08, 9.13], [1.94, 3.08, 0.84]], "Ta": [[2.67, 9.53, 6.25], [9.13, 5.48, 9.24], [1.73, 7.87, 2.23], [6.4, 6.08, 8.16], [2.62, 1.13, 2.13], [9.85, 9.02, 3.63], [9.98, 2.33, 9.36], [1.96, 4.0, 5.62], [7.44, 9.04, 8.58], [4.75, 3.71, 1.41], [9.98, 4.2, 1.41]]}}, "density": {"method": "The volume that VASP's r²SCAN gave after the learned potential's quench.", "known_error": "Against 31 measured amorphous metals it was 3% high on average, and its root-mean-square error in a change was 9%.", "g_per_cm3": 10.3}}